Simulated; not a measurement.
{"formula": "Sc3Hf3NbN8", "space_group": "R-3m", "property": "electric field gradients and quadrupole couplings", "method": {"name": "r²SCAN", "program": "dft", "known_error": "In our tests on 74 crystals, 83 quadrupole couplings of various elements lay typically 10% from the measured ones, and within 25% four times in five, though small ones can be far off."}, "notes": ["The gradients are for atoms at rest. Vzz is the tensor's principal value of largest size. A coupling is the size of eQVzz/h, for the isotope's tabulated quadrupole moment Q (Stone, IAEA, INDC(NDS)-0833, 2021). A site's number counts its element's sites in the structure's order.", "Spin–orbit coupling is left out, which can move the gradients at and beside Hf. In our tests it moved some heavy elements' by next to nothing, and Bi's in Bi₂Se₃ by over half."], "caution": "Some of these results are doubtful; see the notes after them.", "structure": {"cell": {"a": 6.331, "c": 15.558}, "sites": [["Sc", "9d", 0.5, 0, 0.5], ["Hf", "9e", 0.5, 0, 0], ["Nb", "3a", 0, 0, 0], ["N", "6c", 0, 0, 0.2514], ["N", "18h", 0.1591, 0.8409, 0.0769]], "relaxed_in": "r²SCAN", "starting_structure": "a calculated one from the Alexandria database"}, "values": {"sites": {"Sc": {"Vzz_1e21_V_per_m2": 0.4, "asymmetry": 0.18, "isotope": "45Sc", "quadrupole_coupling_size_MHz": 2.15, "highest_NQR_line_MHz": 0.459}, "Hf": {"Vzz_1e21_V_per_m2": -3.61, "asymmetry": 0.53, "isotope": "177Hf", "quadrupole_coupling_size_MHz": 294, "highest_NQR_line_MHz": 61.2}, "Nb": {"Vzz_1e21_V_per_m2": -0.04}, "N1": {"Vzz_1e21_V_per_m2": 0.02}, "N2": {"Vzz_1e21_V_per_m2": -0.94, "asymmetry": 0.07, "isotope": "14N", "quadrupole_coupling_size_MHz": 0.463, "highest_NQR_line_MHz": 0.355}}}, "ground_state": {"method": "r²SCAN", "program": "dft", "energy_above_hull_meV_per_atom": 75, "magnetic_order": "none"}, "notes_on_the_results": {"notes": ["At Nb, a coarser mesh of k-points changes the gradient by 26%.", "By Löwdin's projections, Nb's d orbitals hold 3.51 electrons, and dxy + dx²−y² − (dxz + dyz)/2 − dz² is −0.03, with z along the axis of Vzz. These counts move charge from anions to cations, so they compare only between sites with like neighbours, and to about 0.03 electron. A positive imbalance makes Vzz more positive, but uneven p orbitals, which aren't counted, often outweigh it.", "At Sc, Hf, N1 and N2, a coarser mesh of k-points may change the gradient by up to a quarter, or by 0.04 × 10²¹ V/m² where it is small.", "At Nb the asymmetry comes out as 0.00, with Vzz along c, and 93Nb's coupling and highest NQR line as 0.29 and 0.048 MHz. Only Vzz is given as a value, and it shows only that the gradient is near zero, since in a metal so small a one may be mostly the k-mesh's noise.", "At N1 the asymmetry comes out as 0.00, and 14N's coupling and highest NQR line as 0.012 and 0.009 MHz. Only Vzz is given as a value, and it shows only that the gradient is near zero, since in a metal so small a one may be mostly the k-mesh's noise."]}, "run_times": {"this_property": ["r²SCAN single point with electric field gradients (15 atoms, 1,024 k-points): 9 s on 16 vCPUs (AMD EPYC).", "r²SCAN single point with electric field gradients (15 atoms, 8×8×8 k-mesh): 40 s on 4 vCPUs (Intel Xeon).", "r²SCAN single point (15 atoms, 8×8×8 k-mesh): 61 s on 4 vCPUs (Intel Xeon).", "Together these used 9.1 vCPU-minutes."]}}